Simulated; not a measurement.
{"formula": "AuP", "space_group": "Imma", "property": "spin–orbit splittings at the band edges", "method": {"name": "r²SCAN with spin–orbit coupling", "program": "dft", "known_error": "In our tests on 11 semiconductors with no atom heavier than tellurium, r²SCAN's split-off energies were typically 5% under the measured ones (in Carrier and Wei, arXiv:cond-mat/0403409), while its gaps are usually too narrow, and its spin splittings have had only one test against measurement (Sakano et al., arXiv:1205.3005)."}, "notes": ["The bands, and so the gap, were made self-consistent with spin–orbit coupling, with no atom moved.", "The crystal has an inversion, which with time reversal keeps every level twofold, so no band's spins are split.", "Coordinates of k are in the reciprocal axes of the conventional cell."], "values": {"r²SCAN_gap_without_the_coupling_eV": 0.75, "r²SCAN_gap_with_the_coupling_eV": 0.79, "valence_top_at": "zone-boundary point k = (0.5, 0, 0.5)", "conduction_bottom_at": "near k = (0.42, 0, 0.01)", "valence_spin_splitting_meV": 0, "valence_spin_splitting_coefficient_α_eV_Å": 0, "conduction_spin_splitting_meV": 0, "conduction_spin_splitting_coefficient_α_eV_Å": 0}, "structure": {"cell": {"a": 3.28, "b": 8.631, "c": 6.446}, "sites": [["Au", "4a", 0, 0, 0], ["P", "4e", 0, 0.25, 0.136]], "relaxed_in": "r²SCAN", "starting_structure": "a calculated one from the Alexandria database"}, "ground_state": {"method": "r²SCAN", "program": "dft", "energy_above_hull_meV_per_atom": 0, "magnetic_order": "none"}, "notes_on_the_results": {"notes": ["Without the coupling, neither edge is a threefold level that lies clear of the other bands, so no split-off energy is given.", "The remaining notes are on the crystal's structure and ground state.", "At its size, the gap in r²SCAN is typically 20 to 40% too narrow, by our tests, and can be under half the real one."]}, "run_times": {"this_property": ["r²SCAN+SOC single point with band energies (4 atoms, 192 k-points, with a search for the band edges over many further k-points): 7 s on 16 vCPUs (AMD EPYC)."]}}